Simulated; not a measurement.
{"formula": "ZnS", "space_group": "F-43m", "property": "point defect", "of": {"defect": "Eu on Zn's site"}, "method": {"name": "r²SCAN supercell at one k-point, searched from several starting structures in PBEsol, corrected for its size, and set against HSE06's band edges, with the energies of the states that are stable or nearly so from a larger supercell of 128 atoms", "program": "VASP 6.6.1, with our DFT code for the band edges and the permittivity, and pydefect 0.10.1 for the correction", "known_error": "Levels of a 4f shell weren't checked against measurement, but in r²SCAN Eu's lay 1.1 and 2.9 eV nearer the valence band, in two crystals, than an empirical model of spectra puts them; formation energies were 0.5 eV off for Schottky and Frenkel pairs, nearly all in halides, and a like calculation of neutral oxygen vacancies was 0.8 eV off; those tests had no larger supercell."}, "notes": ["Charges from +1 to −1 were calculated, in a supercell of 54 atoms whose images lie 11.4 Å apart. There, at one mean-value k-point, away from Γ, VASP relaxed eight defect structures with PBEsol, and then, with r²SCAN, the best at each charge that the defect held. A relaxation stops, often at its first step in the second functional, once it is predicted to gain under 4 meV more in the first or 8 meV in the second, and that gain is counted. One that runs out of steps may have up to 50 meV left. The size correction (after Kumagai and Oba) uses a static permittivity of 8.5.", "Where Eu has a partly filled d or f shell, its levels are less sure, since r²SCAN misplaces such a shell. Spin–orbit coupling is left out, though it is strong in the f shell of Eu.", "Each charge's spin was set by Hund's rule. Only the nearest neighbours are listed, so longer bonds may be left out. HSE06 often makes so wide a gap too narrow, by a few tenths of an eV or, in the widest, by over 2 eV, so levels may lie further from one edge or both than is given, and one just inside the true gap may be missed. The edges' error also passes into the formation energies of charged states, and of those with a shallow or localised carrier.", "The remaining notes are on the crystal's structure and ground state.", "The gap in r²SCAN is typically 20 to 30% too narrow, by our tests."], "caution": "Some of these results are doubtful; see the notes after them.", "values": {"host_band_gap_eV": 3.37, "stable_charges": null, "transition_levels": [{"charges": "+1/0", "above_valence_band_eV": null, "below_conduction_band_eV": null}], "formation_energy_with_fermi_level_at_valence_band_top_eV": {"+1": null, "0": 1.8}, "formation_energy_with_fermi_level_in_mid_gap_eV": 1.8, "growth_for_these_energies": {"favours_the_defect": "most", "chemical_potentials_from_elements_at_0_K_eV": {"Eu": -2.95, "Zn": 0.0}, "in_equilibrium_with": ["solid EuS from the Materials Project"]}, "unpaired_electrons": {"+1": 6, "0": 7}}, "structure": {"cell": {"a": 5.39}, "sites": [["Zn", "4a", 0, 0, 0], ["S", "4c", 0.25, 0.25, 0.25]], "relaxed_in": "r²SCAN", "starting_structure": "a measured one from the Crystallography Open Database"}, "ground_state": {"method": "r²SCAN", "program": "our DFT code", "energy_above_hull_meV_per_atom": 0, "magnetic_order": "none"}, "notes_on_the_results": {"notes": ["Aligned by the mean electrostatic potential, HSE06's valence-band top lies 0.46 eV below r²SCAN's, and its conduction-band bottom 0.20 eV above r²SCAN's, whose gap is 2.71 eV with the supercell's settings. Unless it is said below, a deep level stays put while those edges move, so its depth changes by that edge's shift.", "With r²SCAN, VASP also relaxed the states that are stable or nearly so in a larger supercell, of 128 atoms whose images lie 15.2 Å apart, and corrected them likewise. That changed their energies by −0.19 eV at 0. The results include those changes, while the structures, the relaxation that follows a capture and the energy of any state that wasn't run there are the first cell's. Counting from the valence-band top, the first cell alone gave (+1/0) at 1.11 eV. Not all of that is settled. A still larger cell might move the formation energy by up to as much again, either way.", "Not every state passed its checks in the larger supercell: at a charge of +1, not every run there finished and came to rest. So that cell gives no settled energy at a charge of +1. Any figure for that charge is only rough, and takes its change from the nearest states that passed, as −0.19 eV at +1. That leaves the list of stable charges and the level (+1/0) unsettled.", "At a charge of +1, with six unpaired electrons and 94% of the atoms' spin on one Eu, it has 4 S at 2.62 to 2.65 Å, where Zn had 4 S at 2.33 Å. At a charge of 0, with seven unpaired electrons and 98% of the atoms' spin on one Eu, it has 4 S at 2.67 to 2.70 Å, where Zn had 4 S at 2.33 Å.", "The following capture's numbers are only for information, and aren't settled, since the energy of one of its two charges isn't. At a charge of +1 the defect can capture an electron from the conduction-band bottom, which frees 2.26 eV. The atoms then move, by 0.8 amu^½ Å in mass-weighted distance, and give 0.16 eV to phonons, so the emission peaks at 2.10 eV. Of that relaxation, 0.11 eV is the correction for the cell's size, mostly for the ions' polarisation beyond it. The motion and its forces are only those within the cell. They relax too little within the cell for the phonons' energy to be told from noise, but by a classical estimate the band is 0.21 eV wide at half its height at 300 K. As it came, that energy is 36 meV, for a Huang–Rhys factor of 4.4, which is only for information. The two states' parabolas cross 7.0 eV up, which is the classical barrier to capture without light. Any error in HSE06's gap passes into these energies. This isn't the light of a transition within Eu's own d or f shells, which wasn't calculated. With so little relaxation the barrier can't be told from noise either. In our tests in GaN, this method's emission peaks were 0.15 to 0.9 eV too low.", "These numbers aren't settled, and are only for information. The charges that came out stable are +1 and 0. With the Fermi level at the valence-band top, the formation energy came out at 0.69 eV at a charge of +1. Counted from the valence-band top, the runs put the level (+1/0) at 1.11 eV."]}, "run_times": {"this_property": ["Our DFT code, r²SCAN single point (2 atoms, 6×6×6 k-mesh): 4 s on 4 vCPUs (AMD EPYC).", "Our DFT code, HSE06 single point (2 atoms, 6×6×6 k-mesh): 4 s on 16 vCPUs (AMD EPYC).", "Our DFT code, r²SCAN single point with band energies (2 atoms, 432 k-points, bands at 4 k-points): 3 s on 4 vCPUs (AMD EPYC).", "Our DFT code, r²SCAN DFPT Γ-point phonons, permittivity and Born charges with their ground state (2 atoms, 7×7×7 k-mesh, 7×7×7 k-mesh for the density and further k-points of its own for the field's response): 7 s on 4 vCPUs (AMD EPYC).", "pydefect, finite-size charge corrections, 8 runs: 2 to 3 s each on 4 vCPUs, summing to 18 s.", "Its runs, timed or not, include those on the perfect crystal, and any on an element, but not those behind its hull of competing phases."]}}